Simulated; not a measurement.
{"formula": "Y3Fe7Si2", "space_group": "R-3m", "property": "relaxed structure and formation energy", "method": {"name": "r²SCAN", "program": "dft", "known_error": "On magnetic metals in our tests, it missed measured formation enthalpies by 0.08 eV per atom and volumes by 2% on average. Its competing phases and elements may have used any of our builds. Put on one zero, their energies agreed within 0.13 meV per atom in nine of ten, but about one magnetic run in fifty ended in another state."}, "notes": ["A learned potential took the relaxation's first steps, and DFT finished it. No distortion of lower symmetry was looked for, except any that an order of spins or orbitals brings, so the crystal may be unstable against one.", "The hull is built from a list of measured and predicted phases of these elements, in the same method. Most of those were relaxed by a learned potential and then loosely by DFT, which in a few left the potential's cell as it was.", "In our tests the cohesive energies of 22 transition metals missed by 0.4 eV per atom on average, and a compound carries its elements' errors in proportion.", "The states at the Fermi level are averaged over about 0.1 eV.", "A label such as Y1 counts that element's sites, in the structure's order.", "The formation energy is relative to hcp Y (ferromagnetic in r²SCAN, unlike the real metal; the moments lower that metal by about 40 meV per Y atom), ferromagnetic bcc Fe and diamond Si.", "Our list of phases has no other structure of this formula, so none was compared.", "r²SCAN puts the magnetic metals Cr, Fe and Co too low in energy beside many of their compounds, so one that has been made can seem unstable, most of all where that element is among its competing phases. In our tests, the formation energies of CoSb, Co₂P, Zr₂Co, HfCo₂, FeGe, FeSi and Cr₃Si lay about 0.1 to 0.2 eV per atom above measured ones, but those of Pt's alloys with Cr or Fe (CrPt₃, FePt, FePt₃ and Fe₃Pt) lay about as far below.", "r²SCAN can give a metal moments that are too large, or that the real one lacks, and can choose the wrong order."], "structure": {"cell": {"a": 5.2, "c": 23.882}, "sites": [["Y", "3a", 0, 0, 0], ["Y", "6c", 0, 0, 0.1418], ["Fe", "3b", 0, 0, 0.5], ["Fe", "18h", 0.1647, 0.8353, 0.4125], ["Si", "6c", 0, 0, 0.3317]], "relaxed_in": "r²SCAN", "before_relaxation": {"source": "a calculated one from the Alexandria database", "space_group": "R-3m", "cell": {"a": 5.161, "c": 23.614}, "sites": [["Y", "3a", 0, 0, 0], ["Y", "6c", 0, 0, 0.1416], ["Fe", "3b", 0, 0, 0.5], ["Fe", "18h", 0.1647, 0.8353, 0.4128], ["Si", "6c", 0, 0, 0.3322]]}}, "values": {"formation_energy_eV_per_atom": -0.243, "energy_above_hull_meV_per_atom": 93, "cohesive_energy_eV_per_atom": 4.77, "band_gap_eV": 0.0, "states_at_fermi_level_per_eV_per_atom": 0.45, "unenhanced_sommerfeld_coefficient_mJ_per_K2_per_mol_of_atoms": 1.06, "density_g_per_cm3": 6.36, "volume_Å3_per_atom": 15.54, "magnetic_order": "antiferromagnetic", "kind_of_order_is_decided_in_this_method": true, "net_moment_μB_per_formula_unit": 0.0, "dimensions_of_bonding": 3, "is_polar": false, "nearest_neighbours_Å": {"Fe–Si": 2.4, "Fe–Fe": 2.56, "Y–Fe": 3.0, "Y–Si": 3.0}, "neighbours": {"Y1": "6 Si at 3.00 Å, 12 Fe at 3.21 Å and 2 Y at 3.39 Å", "Y2": "12 Fe (6 at 3.00, 3 at 3.06 and 3 at 3.08 Å) and 4 Y (3 at 3.23 and 1 at 3.39 Å)", "Fe1": "6 Fe at 2.56 Å and 6 Y at 3.06 Å [icosahedron]", "Fe2": "2 Si at 2.40 and 2.43 Å, 5 Fe (1 at 2.56, 2 at 2.57 and 2 at 2.63 Å) and 5 Y (2 at 3.00, 1 at 3.08 and 2 at 3.21 Å)", "Si": "6 Fe (3 at 2.40 and 3 at 2.43 Å), 3 Y at 3.00 Å and 3 Si at 3.00 Å"}, "lowest_mixture_of_other_formulas": [{"formula": "Fe", "share_of_atoms": 0.583}, {"formula": "Y5Si3", "space_group": "P6_3/mcm", "share_of_atoms": 0.333, "formation_energy_eV_per_atom": -0.784, "structure_is_from": "the Materials Project"}, {"formula": "YSi", "space_group": "Cmcm", "share_of_atoms": 0.083, "formation_energy_eV_per_atom": -0.9, "structure_is_from": "the Materials Project"}], "energy_above_that_mixture_meV_per_atom": 93}, "notes_on_the_results": {"notes": ["The relaxed crystal is itself among the listed phases, one from Alexandria."]}, "run_times": {"relaxation_and_ground_state": ["The learned potential PET-OMat, first guess at the structure, which DFT may not use (12 atoms): 9 s on 4 vCPUs (AMD EPYC).", "r²SCAN single point, 2 runs (12 atoms, spin-polarised): 15 s (49 k-points) and 38 s (256 k-points, light settings) on 4 vCPUs (AMD EPYC).", "r²SCAN relaxation, 3 runs (spin-polarised): from 16 s (12 atoms, 242 k-points, 6 steps) to 49 s (12 atoms, 196 k-points, 8 steps) on 16 vCPUs (AMD EPYC), summing to 92 s.", "r²SCAN single point, 4 runs (12 atoms, 256 k-points, light settings): from 10 s to 28 s (spin-polarised) on 4 vCPUs, summing to 82 s.", "r²SCAN single point, 17 runs (spin-polarised): from 13 s (24 atoms, 128 k-points, light settings) to 76 s (12 atoms, 256 k-points, light settings) on 16 vCPUs (AMD EPYC), summing to 7.4 min.", "r²SCAN single point with band energies (24 atoms, 338 k-points, bands at 88 k-points, spin-polarised): 65 s on 16 vCPUs (AMD EPYC).", "Together these used 2.8 vCPU-hours."]}}